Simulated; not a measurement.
{"property": "adsorption energy", "adsorbate": "O", "adsorbate_name": "oxygen atom", "adsorbate_formula": "O", "surface": "bare β-Ga₂O₃(010)", "series": ["Adsorption of single atoms on bare β-Ga₂O₃(010), changing the element", "Adsorption of OHx on bare β-Ga₂O₃(010), changing the number of H", "Adsorption of O on bare oxides, changing the oxide", "Adsorption of O on β-Ga₂O₃(010), changing how the surface is ended"], "definition": "The energy of the slab with one adsorbate, less those of the relaxed clean slab and the free adsorbate, so that a negative one means binding. It has no zero-point, thermal or spin–orbit term.", "method": "Plane-wave PAW DFT, with a dipole correction and Gaussian smearing of 0.01 eV, extrapolated to none. r²SCAN+rVV10 relaxed the slabs at a cutoff of 570 eV with the Γ point. rev-vdW-DF2, RPBE-D3 and HSE06-D3 are self-consistent single points on those structures, at 510 eV. D3 is the dftd3 library's, with zero damping for RPBE and Becke–Johnson damping for HSE06. The free adsorbate is in a box, at Γ. The DFT code's cutoffs are the middle of a smooth edge, and its single points have its search for lower electronic states. Its runs with the adsorbate are spin-polarised, with a free moment. This state may have a partly filled band, so it and the clean slab also had single points with a Γ-centred 3×3 mesh. Those raise its energy in r²SCAN+rVV10 by 0.08 eV (3% of the first value), and give the values here. The structures were relaxed on the first mesh, from which the levels, moments and other properties come too. The lowest few structures were ranked again on the denser mesh, which gives the other relaxed structures' energies.", "slab": "The slab was cut from the bulk crystal, with 6 planes, of which the lowest 2 are held. Its back is bare and relaxed. Its cell has 48 Ga and 72 O, and one adsorbate on one side, which is 0.73 per nm².", "search": "The learned potential PET-MAD with D3 proposed poses from 64 starts and 8 further moves. DFT took a few steps in 20 trials, starting with 0 or 2 unpaired electrons, and went on to relax 2. The search didn't look for reactions with the surface or for sites beneath it, which may lie lower. Starts were put in contact, so a barrier may lie between the gas and a structure here.", "known_errors": "Against 25 measured energies of small molecules on bare MgO, TiO₂ and ZnO, r²SCAN+rVV10 passed our check. It missed them by 0.12 eV on average (20% of their mean), always binding too strongly, and changes between like cases by 0.08 eV (23%). The other methods' errors in the energies were 9% in rev-vdW-DF2, 17% in RPBE-D3, 24% in HSE06-D3 and 19% in ωB97M-V. None of those adsorbates was a radical or a reactive fragment, so this case counts as unchecked. In 76 adsorptions of molecules on silicon and, less often, its oxide and nitride, mostly weak ones, the mean differences from our values corrected to CCSD(T) were 8% (0.05 eV) for r²SCAN+rVV10, 10% for rev-vdW-DF2, 12% for ωB97M-V, 15% for RPBE-D3 and 17% for HSE06-D3. In 70 random cases, two searches that were at least as thorough as this one differed by over 0.05 eV in five (by up to 1.2 eV, or about 50%), and in a sixth only one of them found a minimum with the molecule whole. So a lower structure is missed in a few per cent or more. In 25 cases, 1.3 to 2 times the area moved the energy by 0.02 eV on average (1%), and 0.19 at most. In 27 cases on nine crystalline faces, a slab half as thick again moved it by 0.01 eV on average (1%) and 0.08 at most, but on rutile TiO₂(110) the thickness moved it by up to 0.3 eV (12%).", "notes": ["The energies here count from a higher, metastable form."], "doubts": ["Some of these results are doubtful; see the notes after them."], "adsorption_energy_eV": {"r²SCAN+rVV10": -2.89, "rev-vdW-DF2": -3.11, "RPBE-D3": -2.83, "HSE06-D3": null}, "why_null": {"HSE06-D3": "It was run only on the first mesh, which is too coarse for this state."}, "the_same_from_half_of_O2_eV": {"r²SCAN+rVV10": -0.05, "rev-vdW-DF2": -0.03, "RPBE-D3": 0.07, "HSE06-D3": null}, "energy_from_the_free_adsorbate_on_the_first_mesh_which_is_too_coarse_eV": {"r²SCAN+rVV10": -2.97, "rev-vdW-DF2": -3.2, "RPBE-D3": -2.91, "HSE06-D3": -2.08}, "in_r²SCAN+rVV10": {"geometry": {"about": "A bond here is a distance within 0.4 Å of the sum of two covalent radii, or 0.3 Å with H.", "binding": "It is bonded to 2 Ga of the surface.", "bonds_to_the_surface": {"adsorbate O to surface Ga (which had bonds to 3 O)": {"ang": [1.93, 1.93], "bond_index_ICOBI": [0.54, 0.54]}}, "height_of_its_lowest_O_over_the_outermost_O_ang": 1.03, "largest_move_in_the_slab_but_for_H_ang": {"Ga": 0.58}, "shortest_distance_to_its_periodic_images_ang": 11.59}, "parts_of_the_energy_on_the_first_mesh_eV": {"straining_the_slab": 1.85, "joining_the_two_in_those_shapes": -4.82}, "rVV10's_term_within_the_whole_eV": -0.06, "bader_charges_e": {"net_on_the_adsorbate's_atoms": -0.75, "at_its_closest_bonds_before_and_after": {"surface Ga (which had bonds to 3 O)": [1.85, 1.94]}}, "shift_of_the_vacuum_level_on_adsorption_eV": 0.23, "moments_muB": {"free_adsorbate": 2.0, "clean_slab": 0.0, "slab_with_the_adsorbate": 0.51, "of_which_on_the_adsorbate_by_hirshfeld": 0.8, "largest_on_an_atom_of_the_slab": {"O": -0.19}}, "vibrations": {"about": "Harmonic and unscaled. The slab is fixed but for atoms bonded to the adsorbate (unless 6.5 or more times as heavy as their partner), so some modes are partly the slab's. The zero-point change is with all of it fixed. The adsorbed list has only modes with over 12% of their kinetic energy on the adsorbate. Modes against the surface are rough, and those under 100 cm⁻¹ aren't listed.", "adsorbed_per_cm": [516], "change_of_zero_point_energy_on_adsorption_eV": 0.06}, "other_relaxed_structures": [{"binding": "It is bonded to 2 Ga and 1 O of the surface.", "closest_bonds": ["adsorbate O to surface Ga (which had bonds to 3 O), 1.95 Å", "adsorbate O to surface O (which had bonds to 2 Ga), 1.54 Å"], "moment_muB": 0.0, "energy_from_the_same_zero_eV": -2.43}], "structure": {"about": "In Å, from the slab's nearest atom, with z along the outward normal.", "cell_ang": [[11.595, 0.0, 0.0], [-2.913, 11.854, 0.0], [0.0, 0.0, 25.0]], "adsorbate": ["O -1.23 -1.02 1.06"], "nearest_atoms_of_the_slab": ["Ga 0.00 0.00 0.00", "Ga -2.47 -2.05 0.00", "O -1.11 -3.31 -0.08", "O -1.36 1.26 -0.08", "O 0.10 -1.04 -1.55", "O -2.57 -1.01 -1.55", "O 1.61 0.72 0.17", "O -4.08 -2.77 0.17", "Ga 0.38 -2.93 -1.42", "Ga -2.85 0.88 -1.42", "O 1.56 -3.04 0.02", "O -4.03 0.99 0.02"]}}, "orbital_levels_from_the_vacuum_eV": {"about": "A thin slab's edges differ from a thick crystal's, and may be those of either face. An empty level within 1.2 eV of the vacuum is left out.", "r²SCAN+rVV10": {"clean_slab_over_the_whole_zone": {"highest_filled": -6.41, "lowest_empty": -4.49}, "free_adsorbate": {"highest_filled": -7.89, "lowest_empty": -5.43}, "with_the_adsorbate_on_the_mesh": {"highest_filled": -6.77, "lowest_empty": -6.76, "shares_of_those_on_the_adsorbate": [0.0, 0.0]}}, "HSE06": {"clean_slab_over_the_whole_zone": {"highest_filled": -7.19, "lowest_empty": -4.08}, "free_adsorbate": {"highest_filled": -9.06, "lowest_empty": -4.72}, "with_the_adsorbate_on_the_mesh": {"highest_filled": -6.78, "lowest_empty": -6.75, "shares_of_those_on_the_adsorbate": [0.0, 0.0]}}}, "notes_on_the_results": {"doubts": ["In rev-vdW-DF2, RPBE and HSE06, the slab with the adsorbate ended with another spin than that in which it was relaxed.", "In HSE06, the DFT code gave the warning gap_may_close for the slab with the adsorbate.", "With the adsorbate the slab has little or no gap in r²SCAN+rVV10, so the energy may depend more than usual on the cell, the mesh and the functional."]}, "runs_below": "They are those on the slab with its adsorbate, and any that ran out of memory. The references' had like inputs, and are left out with their warnings. The first steps were stopped after six on purpose, which the DFT code can call a failure.", "run_times": ["search for poses with the learned potential PET-MAD-S 1.6.0 and D3 (121 atoms): 579 s on 16 vCPUs (AMD EPYC).", "r²SCAN+rVV10 first steps from several poses in the DFT code, 5 runs (121 atoms): 298 to 510 s each on 8 vCPUs (AMD EPYC).", "r²SCAN+rVV10 relaxation (121 atoms): 75 s on 8 vCPUs (AMD EPYC).", "r²SCAN+rVV10 forces at displaced structures, for vibrations, in the DFT code (121 atoms): 1,118 s on 8 vCPUs (AMD EPYC).", "r²SCAN+rVV10 single point, 2 runs (121 atoms): 109 to 478 s each on 8 vCPUs (AMD EPYC).", "rev-vdW-DF2 and RPBE single points (121 atoms): 200 s on 8 vCPUs (AMD EPYC).", "HSE06 single point (121 atoms): 44 s on one H200.", "r²SCAN+rVV10 single point (121 atoms): 309 s on 32 vCPUs (AMD EPYC).", "rev-vdW-DF2 single point (121 atoms): 319 s on 32 vCPUs (AMD EPYC).", "RPBE single point (121 atoms): 370 s on 32 vCPUs (AMD EPYC).", "r²SCAN+rVV10 single point (121 atoms): 152 s on 16 vCPUs (Intel Xeon)."]}